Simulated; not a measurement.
{"formula": "EuHgSnS4", "space_group": "Ama2", "property": "relaxed structure and formation energy", "method": {"name": "r²SCAN+rVV10", "program": "dft", "known_error": "On compounds with a large volume per atom in our tests, it missed measured formation enthalpies by 0.06 eV per atom and volumes by 1.7% on average. Its competing phases and elements may have used one too. Put on one zero, their energies agreed within 0.13 meV per atom in nine of ten, but about one magnetic run in fifty ended in another state."}, "notes": ["A learned potential took the relaxation's first steps, and DFT finished it. No distortion of lower symmetry was looked for, except any that an order of spins or orbitals brings, so the crystal may be unstable against one.", "The values with spin–orbit coupling rest on a further run, with no atom moved and the spins started along c. All the others leave it out.", "The hull is built from a list of measured and predicted phases of these elements, in the same method. Most of those were relaxed by a learned potential and then loosely by DFT, which in a few left the potential's cell as it was.", "A label such as S1 counts that element's sites, in the structure's order.", "Our list of phases has no other structure of this formula, so none was compared.", "r²SCAN can make the volume of a compound of divalent Eu 5% too small.", "Its gap is called direct or indirect in the zone of the magnetic cell, which is twice as large as the crystal's primitive cell and folds its bands. r²SCAN puts europium's filled 4f states too high, so the real gap may be much wider than r²SCAN's.", "Its band edges weren't searched for again with spin–orbit coupling, so its gap with that may be too wide. Its two gaps alone don't show whether spin–orbit coupling has inverted the bands.", "With spin–orbit coupling a gap in r²SCAN+rVV10 is usually too narrow, unless the bands are inverted, so it needn't be nearer the real one than the gap without.", "r²SCAN+rVV10 can choose the wrong magnetic order, or give one to a crystal that really has none."], "values": {"formation_energy_eV_per_atom": -0.987, "energy_above_hull_meV_per_atom": 62, "cohesive_energy_eV_per_atom": 3.69, "band_gap_eV": 0.19, "gap_is_direct": true, "least_direct_gap_eV": 0.19, "density_g_per_cm3": 5.7, "volume_Å3_per_atom": 24.96, "magnetic_order": "antiferromagnetic", "kind_of_order_is_decided_in_this_method": true, "net_moment_μB_per_formula_unit": 0.0, "formation_energy_with_spin_orbit_eV_per_atom": -0.986, "band_gap_with_spin_orbit_eV": 0.07, "dimensions_of_bonding": 3, "is_polar": true, "nearest_neighbours_Å": {"Sn–S": 2.37, "Hg–S": 2.45, "Eu–S": 3.0}, "neighbours": {"Eu": "8 S at 3.00 to 3.18 Å", "Hg": "4 S (1 at 2.45, 2 at 2.63 and 1 at 2.81 Å) [HgS₄, with angles of 88, 91, 100 and 134°; 1 more S at 3.31 Å]", "Sn": "4 S (1 at 2.37, 2 at 2.42 and 1 at 2.45 Å) [SnS₄ tetrahedron, angles 101 to 121°]", "S1": "1 Hg at 2.45 Å, 1 Sn at 2.45 Å (Hg–S–Sn 97°) and 2 Eu at 3.00 Å", "S2": "1 Sn at 2.37 Å, 1 Hg at 2.81 Å and 2 Eu at 3.03 Å", "S3": "1 Sn at 2.42 Å, 1 Hg at 2.63 Å (Sn–S–Hg 82°) and 2 Eu at 3.12 and 3.18 Å"}, "shortest_distances_of_other_pairs_Å": {"Hg–Sn": 3.33, "Eu–Sn": 3.93}, "lowest_mixture_of_other_formulas": [{"formula": "Eu5Sn3S12", "space_group": "Pmc2_1", "share_of_atoms": 0.571, "formation_energy_eV_per_atom": -1.582}, {"formula": "HgS", "space_group": "P3_221", "share_of_atoms": 0.229, "formation_energy_eV_per_atom": -0.242, "structure_is_from": "the Materials Project"}, {"formula": "SnS2", "space_group": "P-3m1", "share_of_atoms": 0.171, "formation_energy_eV_per_atom": -0.521, "structure_is_from": "the Materials Project"}, {"formula": "Hg", "share_of_atoms": 0.029}], "energy_above_that_mixture_meV_per_atom": 62}, "measured": ["Measured: band gap 2.14 eV (UV-vis-NIR diffuse reflectance).", "Measured on HgEuSnS4 (orthorhombic): density 5.599 g/cm³ (single crystal, calculated from X-ray cell)."], "structure": {"cell": {"a": 10.251, "b": 10.302, "c": 6.617}, "sites": [["Eu", "4a", 0, 0, 0], ["Hg", "4b", 0.25, 0.176, 0.4616], ["Sn", "4b", 0.25, 0.2886, 0.9905], ["S", "4b", 0.25, 0.0832, 0.8024], ["S", "4b", 0.25, 0.4468, 0.7313], ["S", "8c", 0.0678, 0.2663, 0.2198]], "relaxed_in": "r²SCAN+rVV10", "before_relaxation": {"source": "a calculated one from the Open Quantum Materials Database", "space_group": "Ama2", "cell": {"a": 10.34, "b": 10.422, "c": 6.629}, "sites": [["Eu", "4a", 0, 0, 0], ["Hg", "4b", 0.25, 0.1718, 0.4586], ["Sn", "4b", 0.25, 0.287, 0.9897], ["S", "4b", 0.25, 0.0818, 0.8042], ["S", "4b", 0.25, 0.4452, 0.73], ["S", "8c", 0.0683, 0.2655, 0.2197]]}}, "notes_on_the_results": {"notes": ["Through its 8 S, Eu shares edges with 2 Eu, 2 Hg and 2 Sn, and corners with 4 Eu, 4 Hg and 4 Sn. Through its 4 S, Hg shares edges with 2 Eu and 1 Sn, and corners with 4 Eu and 2 Sn. Through its 4 S, Sn shares edges with 2 Eu and 1 Hg, and corners with 4 Eu and 2 Hg.", "The formation energy is relative to distorted bcc Eu (antiferromagnetic in r²SCAN+rVV10), solid Hg, grey Sn and orthorhombic S₈.", "The relaxed crystal is itself among the listed phases, one built by analogy with a form of BaHgSnS₄."]}, "run_times": {"relaxation_and_ground_state": ["r²SCAN+rVV10 single point, 2 runs (14 atoms, spin-polarised): 26 s (48 k-points, light settings) and 30 s (32 k-points) on 4 vCPUs (AMD EPYC).", "r²SCAN+rVV10 single point, 14 runs (spin-polarised): from 11 s (14 atoms, 48 k-points, light settings) to 58 s (28 atoms, 72 k-points) on 16 vCPUs (AMD EPYC), summing to 5.7 min.", "r²SCAN+rVV10 relaxation (14 atoms, 108 k-points, spin-polarised, 5 steps): 41 s on 16 vCPUs (AMD EPYC).", "r²SCAN+rVV10 single point with band energies, 3 runs (28 atoms, spin-polarised): from 36 s (16 k-points, bands at 14 k-points) to 3.0 min (72 k-points, bands at 91 k-points) on 16 vCPUs (AMD EPYC), summing to 5.1 min.", "r²SCAN+rVV10+SOC single point with band energies (28 atoms, 16 k-points, bands at 14 k-points): 9.7 min on 16 vCPUs (AMD EPYC).", "Together these used 5.7 vCPU-hours."]}}